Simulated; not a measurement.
{"formula": "Sr2YMn2O7", "space_group": "P2_1/m", "property": "electric field gradients and quadrupole couplings", "method": {"name": "r²SCAN+U (U = 1.7 eV on Mn)", "program": "dft", "known_error": "In our tests on 74 crystals, none a known magnet or with a U, 83 quadrupole couplings lay typically 10% from the measured ones, but small ones can be far off, and in four salts with nearly degenerate d orbitals Fe's Mössbauer splittings were mostly 1.6 to 3 times too large."}, "notes": ["The gradients are for atoms at rest. Vzz is the tensor's principal value of largest size. A coupling is the size of eQVzz/h, for the isotope's tabulated quadrupole moment Q (Stone, IAEA, INDC(NDS)-0833, 2021). A site's number counts its element's sites in the structure's order.", "The gradients are those of the magnetic state, whose order, uneven filling of the orbitals or slight distortion can give a site a gradient or an asymmetry that the structure's symmetry forbids. Where it makes a site's atoms differ, the largest is given. An NQR line leaves out the hyperfine field of that order, which would split it.", "The remaining notes are on the crystal's structure and ground state.", "r²SCAN+U can choose the wrong magnetic order, or give one to a crystal that really has none."], "caution": "Some of these results are doubtful; see the notes after them.", "values": {"sites": {"Sr1": {"Vzz_1e21_V_per_m2": -4.19, "asymmetry": 0.32, "isotope": "87Sr", "quadrupole_coupling_size_MHz": 30.9, "highest_NQR_line_MHz": 5.1}, "Sr2": {"Vzz_1e21_V_per_m2": 3.42, "asymmetry": 0.35, "isotope": "87Sr", "quadrupole_coupling_size_MHz": 25.2, "highest_NQR_line_MHz": 4.17}, "Y": {"Vzz_1e21_V_per_m2": -8.87, "asymmetry": 0.77}, "Mn1": {"Vzz_1e21_V_per_m2": 2.45, "asymmetry": 0.17, "Vzz_axis": "towards a neighbouring O", "isotope": "55Mn", "quadrupole_coupling_size_MHz": 19.5, "highest_NQR_line_MHz": 5.82}, "Mn2": {"Vzz_1e21_V_per_m2": -0.84, "asymmetry": 0.14, "Vzz_axis": "at 56° to its shortest bond (to O)", "isotope": "55Mn", "quadrupole_coupling_size_MHz": 6.69, "highest_NQR_line_MHz": 2.0}, "O1": {"Vzz_1e21_V_per_m2": 4.06, "asymmetry": 0.85, "isotope": "17O", "quadrupole_coupling_size_MHz": 2.51, "highest_NQR_line_MHz": 0.681}, "O2": {"Vzz_1e21_V_per_m2": 10.2, "asymmetry": 0.02, "isotope": "17O", "quadrupole_coupling_size_MHz": 6.31, "highest_NQR_line_MHz": 1.89}, "O3": {"Vzz_1e21_V_per_m2": 5.24, "asymmetry": 0.16, "isotope": "17O", "quadrupole_coupling_size_MHz": 3.24, "highest_NQR_line_MHz": 0.968}, "O4": {"Vzz_1e21_V_per_m2": 9.29, "asymmetry": 0.32, "isotope": "17O", "quadrupole_coupling_size_MHz": 5.75, "highest_NQR_line_MHz": 1.69}, "O5": {"Vzz_1e21_V_per_m2": 9.63, "asymmetry": 0.24, "isotope": "17O", "quadrupole_coupling_size_MHz": 5.96, "highest_NQR_line_MHz": 1.77}}}, "structure": {"cell": {"a": 5.517, "b": 5.441, "c": 10.075, "beta": 105.47}, "sites": [["Sr", "2e", 0.0741, 0.25, 0.1306], ["Sr", "2e", 0.2519, 0.25, 0.4993], ["Y", "2e", 0.455, 0.25, 0.8591], ["Mn", "2e", 0.6527, 0.25, 0.3011], ["Mn", "2e", 0.8504, 0.25, 0.6968], ["O", "2e", 0.5178, 0.25, 0.0899], ["O", "2e", 0.7898, 0.25, 0.4986], ["O", "2e", 0.8843, 0.25, 0.8908], ["O", "4f", 0.1228, 0.0103, 0.7204], ["O", "4f", 0.4128, 0.5036, 0.3111]], "relaxed_in": "r²SCAN+U (U = 1.7 eV on Mn)", "starting_structure": "a calculated one from the Materials Project"}, "ground_state": {"method": "r²SCAN+U", "program": "dft", "energy_above_hull_meV_per_atom": 15, "magnetic_order": "ferromagnetic", "kind_of_order_is_decided_in_this_method": false}, "notes_on_the_results": {"notes": ["At Mn1, a coarser mesh of k-points changes the gradient by 6%.", "At Mn2, a coarser mesh of k-points changes the gradient by 11%.", "By Löwdin's projections, Mn1's d orbitals hold 5.02 electrons, and dxy + dx²−y² − (dxz + dyz)/2 − dz² is +0.04, with z along the axis of Vzz; Mn2's d orbitals hold 5.03 electrons, and dxy + dx²−y² − (dxz + dyz)/2 − dz² is 0.00, with z along the axis of Vzz. These counts move charge from anions to cations, so they compare only between sites with like neighbours, and to about 0.03 electron. A positive imbalance makes Vzz more positive, but uneven p orbitals, which aren't counted, often outweigh it.", "At Sr1, Sr2, Y, O1, O2, O3, O4 and O5, a coarser mesh of k-points may change the gradient by up to a quarter, or by 0.04 × 10²¹ V/m² where it is small.", "Where the asymmetry is near 1, Vzz's sign and axis say little.", "The remaining notes are on the crystal's structure and ground state.", "The magnetic order is undecided, since the lowest states are too close to rank with confidence.", "The electrons with a U may settle in several states, and this is the lowest that a search found in this cell.", "The crystal comes out as a metal with its U, which suits insulators: a U favours moments, and an order of charges or orbitals that would open a gap can be missed."]}, "run_times": {"this_property": ["r²SCAN+U single point with electric field gradients, 2 runs (24 atoms, spin-polarised): 77 s (324 k-points) and 2.1 min (630 k-points) on 16 vCPUs (AMD EPYC).", "r²SCAN+U single point (24 atoms, 324 k-points, spin-polarised): 95 s on 16 vCPUs (AMD EPYC).", "Together these used 79 vCPU-minutes."]}}